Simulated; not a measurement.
{"formula": "Sc3Zr2Zn", "space_group": "P4/mmm", "property": "a calculation that gave no result", "of": {"calculation": "magnetocrystalline anisotropy", "settings": {"functional": "r2SCAN", "self-consistent": false}}, "method": {"name": "magnetocrystalline anisotropy, for the crystal as relaxed in r²SCAN", "program": "dft"}, "caution": "The crystal's structure or ground state is in some doubt; see the notes after the results.", "structure": {"cell": {"a": 3.227, "c": 12.688}, "sites": [["Sc", "1a", 0, 0, 0], ["Sc", "2g", 0, 0, 0.3583], ["Zr", "2h", 0.5, 0.5, 0.1816], ["Zn", "1d", 0.5, 0.5, 0.5]], "relaxed_in": "r²SCAN", "starting_structure": "a calculated one from the Alexandria database"}, "ground_state": {"method": "r²SCAN", "program": "dft", "energy_above_hull_meV_per_atom": 45, "magnetic_order": "antiferromagnetic"}, "notes_on_the_results": {"notes": ["The anisotropy is not settled, since the spins' response to spin–orbit coupling could not be solved.", "The remaining notes are on the crystal's structure and ground state.", "Only some starts reach its moments, and DFT often gives such a metal moments that the real one lacks, so this one's may not be real."]}, "run_times": {"this_calculation": ["r²SCAN single point with force-theorem magnetic anisotropy, stopped by an error (12 atoms, 144 k-points, spin-polarised): 33 s on 16 vCPUs (AMD EPYC)."]}}